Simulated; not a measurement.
{"formula": "Ag2SO4", "space_group": "Fddd", "property": "refractive index and optical absorption", "method": {"name": "r²SCAN by independent particles, moved to HSE06's gap, without excitons, local fields, phonons or spin–orbit coupling", "program": "dft", "known_error": "In our tests on 54 crystals with direct gaps over 1.2 eV, it missed the refractive index measured below the gap by 3% on average, while Abbe numbers were about a quarter too high, and absorption near the edge was often only half the measured."}, "notes": ["The onsets share the error of HSE06's gap. In our tests on 80 compounds of Cu or Ag, HSE06 missed the measured gap by 0.35 eV on average, and was usually too narrow.", "The remaining notes are on the crystal's structure and ground state.", "r²SCAN puts Cu's and Ag's filled d levels too high, so such a compound's gap is typically 0.8 to 1.5 eV too narrow, and can close."], "caution": "The crystal's structure or ground state is in some doubt; see the notes after the results.", "values": {"refractive_index_at_long_wavelengths": 1.8, "electronic_permittivity": 3.24, "refractive_index_at_589_nm": 1.83, "refractive_index_at_589_nm_by_polarisation": {"along a": 1.85, "along b": 1.82, "along c": 1.81}, "birefringence_at_long_wavelengths": 0.031, "birefringence_at_589_nm": 0.035, "abbe_number": 43, "onset_of_direct_absorption_at_1_per_μm_eV": 4.1, "onset_above_band_gap_eV": 1.09, "onset_of_direct_absorption_at_10_per_μm_eV": 6.12, "direct_absorption_at_589_nm_per_μm": 0, "efficiency_of_an_ideal_solar_cell_0.5_μm_thick_by_direct_absorption_percent": 0.3}, "measured": ["The measured optical gap is 3.86 eV, at room temperature, by diffuse reflectance, on a polycrystalline sample, taken here to be of the form with space group Fddd (Yang et al., arXiv:2104.07920, 2021).", "A measured optical gap includes the effect of vibrations, which usually narrow it, by as much as 1 eV in the widest gaps. The exciton's binding lowers it too, and only some calculations include that. It can lie above a calculated one where the gap is indirect or forbidden, or where it is read from a Tauc plot, which depends on the kind of transition that is assumed.", "Measured: refractive index 1.758."], "structure": {"origin_choice": 2, "cell": {"a": 5.574, "b": 10.954, "c": 12.542}, "sites": [["Ag", "16f", 0.125, 0.4263, 0.125], ["S", "8a", 0.125, 0.125, 0.125], ["O", "32h", 0.0267, 0.2955, 0.4436]], "relaxed_in": "r²SCAN", "starting_structure": "a measured one from the Crystallography Open Database"}, "ground_state": {"method": "r²SCAN", "program": "dft", "energy_above_hull_meV_per_atom": 0, "magnetic_order": "none"}, "notes_on_the_results": {"notes": ["Every transition is moved up by 1.34 eV, which makes the least direct gap 3.29 eV, as in HSE06. The band gap in HSE06 is 3.01 eV, and without phonons nothing is absorbed between the two.", "The transition across r²SCAN's least direct gap, at Γ, is forbidden or nearly so: its Kane energy 2|p|²/m is under 0.01 eV. No transition at that point up to 3.0 eV higher has a mean Kane energy of 1 eV.", "Direct absorption that is under 1 per μm, but can still matter in a thick piece, begins at the least direct gap of 3.29 eV.", "The polarisations' onsets lie close together: their spread, from where one reaches 1 per μm to where all do, is 0.06 eV.", "Sunlight (AM1.5G) offers 1.8 mA/cm² above the band gap of 3.01 eV, of which a film 500 nm thick on a mirror, with no reflection at its front, absorbs 0.1. With only the radiative loss of a perfect absorber with that gap, a film's efficiency would be 0.3%.", "The remaining notes are on the crystal's structure and ground state.", "Its cell's b ends 7% longer than in the measured structure from which it began, which is beyond the usual error."]}, "run_times": {"this_property": ["HSE06 single point with band energies (14 atoms, 4×4×4 k-mesh, bands at 1 k-point): 40 s on 16 vCPUs (Intel Xeon).", "r²SCAN single point with independent-particle optics, 2 runs (14 atoms, 96 k-points): 20 s (1 k-point for the optics, 21 empty bands) and 9.2 min (42 empty bands) on 4 vCPUs (Intel Xeon).", "Together these used 49 vCPU-minutes."]}}